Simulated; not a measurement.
{"formula": "KSn2(PO4)3", "space_group": "R-3", "property": "Seebeck coefficient against doping and temperature", "of": {"carriers": "holes"}, "method": {"name": "Boltzmann equation at a constant relaxation time, on HSE06's bands with spin–orbit coupling, as our own script fitted them to its levels and r²SCAN's", "program": "The DFT code and BoltzTraP2 26.3.1", "known_error": "In our only tests with gaps over 1 eV in r²SCAN, on three oxides and TiCoSb, whose gaps reach 2.2 eV, it fell short of all 14 measured coefficients, typically by a third."}, "notes": ["BoltzTraP2 interpolated the bands from 62 k-points that symmetry leaves distinct, and misses further points near the edges by about 3 meV.", "Each mass is that of one parabolic band with as many holes and the same conductivity or Seebeck coefficient.", "The values without an axis are for grains of all orientations side by side.", "While one sign of carrier conducts, the coefficient depends on how the relaxation time changes with energy, and not on its length. The second set of values has scattering in proportion to the density of states, which in doped crystals missed measurements by more, nearly always falling short, and sometimes had the wrong sign.", "Doping only moves the Fermi level in the static crystal's bands, which is crude at 10²¹ per cm³. Phonon drag and polarons are left out, and whether the crystal can be so doped or so heated isn't calculated.", "The remaining notes are on the crystal's structure and ground state.", "The gap in r²SCAN is typically 20 to 30% too narrow, by our tests."], "caution": "Some of these results are doubtful; see the notes after them.", "structure": {"cell": {"a": 8.362, "c": 23.667}, "sites": [["K", "3a", 0, 0, 0], ["K", "3b", 0, 0, 0.5], ["Sn", "6c", 0, 0, 0.1478], ["Sn", "6c", 0, 0, 0.3462], ["P", "18f", 0.0002, 0.29, 0.2505], ["O", "18f", 0.0261, 0.2134, 0.1947], ["O", "18f", 0.032, 0.8298, 0.0926], ["O", "18f", 0.0762, 0.8582, 0.3995], ["O", "18f", 0.085, 0.8556, 0.7025]], "relaxed_in": "r²SCAN", "starting_structure": "a measured one from the Crystallography Open Database"}, "values": {"net_doping_per_cm3": [1e+18, 1e+19, 1e+20, 1e+21], "seebeck_coefficient_microvolt_per_K": {"300 K": [779, 580, 382, 182], "600 K": [828, 630, 432, 233], "900 K": [871, 672, 474, 277]}, "seebeck_coefficient_with_scattering_by_density_of_states_microvolt_per_K": {"300 K": [783, 585, 387, 196], "600 K": [835, 636, 438, 239], "900 K": [868, 670, 472, 273]}, "seebeck_coefficient_by_axis_microvolt_per_K": {"a": {"300 K": [769, 571, 372, 172], "600 K": [822, 624, 425, 227], "900 K": [865, 667, 469, 272]}, "c": {"300 K": [792, 593, 395, 194], "600 K": [836, 638, 439, 240], "900 K": [877, 678, 480, 283]}}, "conductivity_over_relaxation_time_1e18_per_ohm_m_s": {"300 K": [0.0014, 0.014, 0.14, 1.3], "600 K": [0.00089, 0.0089, 0.088, 0.82], "900 K": [0.00068, 0.0068, 0.068, 0.65]}, "conductivity_over_relaxation_time_by_axis_1e18_per_ohm_m_s": {"a": {"300 K": [0.0013, 0.013, 0.12, 1.1], "600 K": [0.00073, 0.0073, 0.073, 0.67], "900 K": [0.00055, 0.0055, 0.055, 0.52]}, "c": {"300 K": [0.0018, 0.018, 0.18, 1.6], "600 K": [0.0012, 0.012, 0.12, 1.1], "900 K": [0.00094, 0.0094, 0.094, 0.91]}}, "fermi_level_below_the_valence_band_top_eV": {"300 K": [-0.2, -0.14, -0.08, -0.01], "600 K": [-0.43, -0.31, -0.19, -0.07], "900 K": [-0.68, -0.5, -0.32, -0.13]}, "conductivity_mass_in_electron_masses": {"300 K": [20, 20, 20, 22], "600 K": [32, 32, 32, 34], "900 K": [41, 41, 42, 43]}, "seebeck_mass_in_electron_masses": {"300 K": [9.1, 9.1, 9.0, 8.2], "600 K": [6.7, 6.7, 6.7, 6.3], "900 K": [6.2, 6.2, 6.2, 6.1]}, "highest_power_factor_over_relaxation_time_1e10_W_per_m_K2_s": {"300 K": 4.2, "600 K": 4.5, "900 K": 5.0}, "doping_at_that_power_factor_per_cm3": {"300 K": 8e+20, "600 K": 1e+21, "900 K": 1e+21}, "seebeck_coefficient_at_that_power_factor_microvolt_per_K": {"300 K": 198, "600 K": 233, "900 K": 277}, "gap_of_these_bands_eV": 5.8}, "ground_state": {"method": "r²SCAN", "program": "dft", "energy_above_hull_meV_per_atom": 0, "magnetic_order": "none"}, "notes_on_the_results": {"notes": ["The holes are so heavy that they may hop rather than move in bands, which the calculation assumes.", "The bands are r²SCAN's, corrected by a fit to HSE06's own levels at 34 k-points. Near the edges the fit misses a point that is left out of it by about 1 meV, on average.", "The bands have a gap of 5.80 eV, against a gap of 4.64 eV in r²SCAN with spin–orbit coupling.", "Within 0.3 eV of their top, the valence bands have maxima at the zone-boundary point k = (0, 0.5, 1) (3 valleys), at Γ (one valley, 0.03 eV lower), at Γ (one valley, shared by 2 bands, 0.12 eV lower), at the zone-boundary point k = (0, 0, 1.5) (one valley, 0.20 eV lower) and further off at other points. Here k is in the reciprocal axes of the conventional cell. Valleys with a barrier of under 15 meV between them count as one.", "The highest power factor is sought among the dopings of 10¹⁷ to 10²¹ per cm³ that give the coefficient the carriers' own sign, and leave the Fermi level within 0.5 eV of the gap. At 600 and 900 K it is still rising at one of those limits."]}, "run_times": {"this_property": ["r²SCAN+SOC single point with band energies, 6 runs (36 atoms, 25 k-points): from 9 s (bands at 4 k-points) to 2.2 min (bands at 59 k-points) on 16 vCPUs, summing to 3.9 min.", "Gaussian-process model of a hybrid's correction to the bands, 3 runs: 1 s each on 4 vCPUs (AMD EPYC), summing to 3 s.", "HSE06+SOC single point with band energies, 5 runs (36 atoms, 2×2×2 k-mesh, bands at 6 k-points, light settings): 2.5 to 4.3 min each on 32 vCPUs (Intel Xeon), summing to 16 min.", "BoltzTraP2, band interpolation and Boltzmann transport (36 atoms, 20 bands, 62 irreducible k-points): 3 s on 4 vCPUs (AMD EPYC).", "BoltzTraP2, band interpolation and search for valleys (36 atoms, 20 bands, 62 irreducible k-points): 1 s on 4 vCPUs (AMD EPYC).", "Together these used 9.5 vCPU-hours."]}}